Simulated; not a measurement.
{"formula": "FeS2", "space_group": "Pa-3", "property": "Seebeck coefficient against doping and temperature", "of": {"carriers": "holes"}, "method": {"name": "Boltzmann equation at a constant relaxation time, on HSE06's bands with spin–orbit coupling", "program": "The DFT code and BoltzTraP2 26.3.1", "known_error": "In our tests on 16 doped crystals with gaps under 1 eV in r²SCAN, it missed 66 measured coefficients by 20 μV/K in the median, and nine in ten by under 70. Our tests had bands that were fitted to HSE06's levels at fewer k-points."}, "notes": ["Each mass is that of one parabolic band with as many holes and the same conductivity or Seebeck coefficient.", "While one sign of carrier conducts, the coefficient depends on how the relaxation time changes with energy, and not on its length. The second set of values has scattering in proportion to the density of states, which in doped crystals missed measurements by more, nearly always falling short, and sometimes had the wrong sign.", "Doping only moves the Fermi level in the static crystal's bands, which is crude at 10²¹ per cm³. Phonon drag and polarons are left out, and whether the crystal can be so doped or so heated isn't calculated.", "The remaining notes are on the crystal's structure and ground state.", "A real form can lie above another if it is made at high pressure or temperature. DFT can also misrank two forms, as r²SCAN puts rutile above anatase, and hcp Co above bcc."], "caution": "Some of these results are doubtful; see the notes after them.", "structure": {"cell": {"a": 5.403}, "sites": [["Fe", "4a", 0, 0, 0], ["S", "8c", 0.385, 0.385, 0.385]], "relaxed_in": "r²SCAN", "starting_structure": "a measured one from the Crystallography Open Database"}, "values": {"net_doping_per_cm3": [1e+18, 1e+19, 1e+20, 1e+21], "seebeck_coefficient_microvolt_per_K": {"300 K": [783, 585, 392, 227], "600 K": [906, 708, 510, 314], "900 K": [944, 746, 548, 350]}, "seebeck_coefficient_with_scattering_by_density_of_states_microvolt_per_K": {"300 K": [654, 456, 261, 85], "600 K": [797, 599, 401, 210], "900 K": [871, 673, 475, 280]}, "conductivity_over_relaxation_time_1e18_per_ohm_m_s": {"300 K": [0.0081, 0.081, 0.79, 6.8], "600 K": [0.0046, 0.046, 0.46, 4.4], "900 K": [0.0035, 0.035, 0.35, 3.5]}, "fermi_level_below_the_valence_band_top_eV": {"300 K": [-0.16, -0.1, -0.04, 0.03], "600 K": [-0.41, -0.29, -0.17, -0.05], "900 K": [-0.68, -0.5, -0.32, -0.14]}, "conductivity_mass_in_electron_masses": {"300 K": [3.5, 3.5, 3.6, 4.1], "600 K": [6.1, 6.1, 6.1, 6.3], "900 K": [8.0, 8.0, 8.0, 8.2]}, "seebeck_mass_in_electron_masses": {"300 K": [9.4, 9.5, 9.8, 12], "600 K": [12, 12, 12, 12], "900 K": [11, 11, 11, 11]}, "highest_power_factor_over_relaxation_time_1e10_W_per_m_K2_s": {"300 K": 35, "600 K": 44, "900 K": 42}, "doping_at_that_power_factor_per_cm3": {"300 K": 1e+21, "600 K": 1e+21, "900 K": 1e+21}, "seebeck_coefficient_at_that_power_factor_microvolt_per_K": {"300 K": 227, "600 K": 314, "900 K": 350}, "gap_of_these_bands_eV": 2.21}, "ground_state": {"method": "r²SCAN", "program": "dft", "energy_above_hull_meV_per_atom": 11, "magnetic_order": "none"}, "notes_on_the_results": {"notes": ["HSE06's levels were calculated at every k-point. A rough fit to them, from r²SCAN's bands, served only to choose the first of those k-points.", "The bands have a gap of 2.21 eV, against a gap of 0.92 eV in r²SCAN with spin–orbit coupling.", "Within 0.3 eV of their top, the valence bands have maxima at Γ (one valley, shared by 3 bands), at a point near k = (0.5, 0.39, 0) (3 valleys, 0.07 eV lower), at M (3 valleys, 0.09 eV lower), at M (3 valleys, shared by 2 bands, 0.11 eV lower) and further off at other points. Here k is in the reciprocal axes of the conventional cell. Valleys with a barrier of under 15 meV between them count as one. Where two bands cross, the interpolation can make the crossing look like a valley.", "The sums count the calculated bands' states within 1.2 eV of the band edges, with BoltzTraP2's limit on the Fermi function's argument (fd._FD_XMAX) set to 60. For the second set, our script finds the mean squared velocity at each energy in bins of 0.005 meV, on up to eight randomly shifted k-meshes.", "BoltzTraP2 interpolated the bands from 76 k-points that symmetry leaves distinct, and misses further points near the edges by about 2 meV. As a check, the sums were repeated with those further points in the interpolation, with other random shifts. That changes the given tables of Seebeck coefficients and conductivities by 1% or less, with a coefficient's size taken as at least 86 μV/K and at most 500.", "The highest power factor is sought among the dopings of 10¹⁷ to 10²¹ per cm³ that give the coefficient the carriers' own sign, and leave the Fermi level within 0.5 eV of the gap. At 300, 600 and 900 K it is still rising at one of those limits.", "The remaining notes are on the crystal's structure and ground state.", "The crystal lies 11 meV per atom above another structure of this formula, a measured one (COD 9013067) in space group Pnnm.", "At its size, the gap in r²SCAN is typically 20 to 40% too narrow, by our tests, and can be under half the real one."]}, "run_times": {"this_property": ["r²SCAN+SOC single point with band energies, 5 runs (12 atoms, 108 k-points): from 7 s (bands at 17 k-points) to 21 s (bands at 22 k-points) on 16 vCPUs, summing to 61 s.", "r²SCAN+SOC single point with band energies (12 atoms, 108 k-points, bands at 4 k-points): 10 s on 4 vCPUs (Intel Xeon Platinum 8488C).", "Gaussian-process model of a hybrid's correction to the bands, 5 runs: 2 s each on 4 vCPUs (AMD EPYC), summing to 10 s.", "HSE06+SOC single point with band energies, 7 runs (12 atoms, 3×3×3 k-mesh, light settings): from 47 s (bands at 4 k-points) to 8.1 min (bands at 123 k-points) on 16 vCPUs, summing to 16 min.", "BoltzTraP2, band interpolation and Boltzmann transport, 2 runs (12 atoms, 13 bands): 26 s (104 irreducible k-points) and 28 s (76 irreducible k-points) on 4 vCPUs (AMD EPYC).", "BoltzTraP2, band interpolation and search for valleys (12 atoms, 13 bands, 76 irreducible k-points): 5 s on 4 vCPUs (AMD EPYC).", "Together these used 4.6 vCPU-hours."]}}